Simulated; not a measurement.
{"formula": "Zn3BeS4", "space_group": "I-42m", "property": "relaxed structure and formation energy", "method": {"name": "r²SCAN", "program": "dft", "known_error": "On compounds other than oxides and halides in our tests, it missed measured formation enthalpies by 0.06 eV per atom and volumes by 1.6% on average. Its competing phases and elements may have used one too. Put on one zero, their energies agreed within 0.13 meV per atom in nine of ten, but about one magnetic run in fifty ended in another state."}, "notes": ["A learned potential took the relaxation's first steps, and DFT finished it. No distortion of lower symmetry was looked for, except any that an order of spins or orbitals brings, so the crystal may be unstable against one.", "The hull is built from a list of measured and predicted phases of these elements, in the same method. Most of those were relaxed by a learned potential and then loosely by DFT, which in a few left the potential's cell as it was.", "A label such as Zn1 counts that element's sites, in the structure's order.", "The formation energy is relative to hcp Zn, hcp Be and orthorhombic S₈.", "The gap in r²SCAN is typically 20 to 30% too narrow, by our tests."], "structure": {"cell": {"a": 5.262, "c": 10.485}, "sites": [["Zn", "2a", 0, 0, 0], ["Zn", "4d", 0, 0.5, 0.25], ["Be", "2b", 0, 0, 0.5], ["S", "8i", 0.2329, 0.2329, 0.382]], "relaxed_in": "r²SCAN", "before_relaxation": {"source": "a calculated one from the Alexandria database", "space_group": "I-42m", "cell": {"a": 5.303, "c": 10.568}, "sites": [["Zn", "2a", 0, 0, 0], ["Zn", "4d", 0, 0.5, 0.25], ["Be", "2b", 0, 0, 0.5], ["S", "8i", 0.2314, 0.2314, 0.3827]]}}, "values": {"formation_energy_eV_per_atom": -1.03, "energy_above_hull_meV_per_atom": 12, "cohesive_energy_eV_per_atom": 3.53, "band_gap_eV": 3.37, "gap_is_direct": true, "least_direct_gap_eV": 3.37, "density_g_per_cm3": 3.81, "volume_Å3_per_atom": 18.15, "magnetic_order": "none", "dimensions_of_bonding": 3, "is_polar": false, "nearest_neighbours_Å": {"Be–S": 2.13, "Zn–S": 2.32}, "neighbours": {"Zn1": "4 S at 2.34 Å [ZnS₄ tetrahedron, angles 106 to 116°]", "Zn2": "4 S at 2.32 Å [ZnS₄ tetrahedron]", "Be": "4 S at 2.13 Å [BeS₄ tetrahedron]", "S": "1 Be at 2.13 Å and 3 Zn (2 at 2.32 and 1 at 2.34 Å)"}, "shortest_distances_of_other_pairs_Å": {"Zn–Zn": 3.71, "Zn–Be": 3.71}, "lowest_mixture_of_other_formulas": [{"formula": "ZnS", "space_group": "F-43m", "share_of_atoms": 0.75, "formation_energy_eV_per_atom": -0.982, "structure_is_from": "the Materials Project"}, {"formula": "BeS", "space_group": "F-43m", "share_of_atoms": 0.25, "formation_energy_eV_per_atom": -1.222, "structure_is_from": "the Materials Project"}], "energy_above_that_mixture_meV_per_atom": 12}, "notes_on_the_results": {"notes": ["Through its 4 S, each Zn shares corners with 8 Zn (Zn–S–Zn 106°) and 4 Be. Through its 4 S, Be shares corners with 12 Zn.", "Another structure of this formula, one from the Materials Project in space group R3m, lies 25 meV per atom above the crystal.", "No moments survive from a start with parallel spins.", "The band gap is direct, at Γ."]}, "run_times": {"relaxation_and_ground_state": ["The learned potential PET-MAD, first guess at the structure, which DFT may not use (8 atoms): 11 s on 4 vCPUs (AMD EPYC).", "r²SCAN single point, 2 runs (8 atoms): 7 s (75 k-points, spin-polarised) and 7 s (245 k-points) on 4 vCPUs (AMD EPYC).", "r²SCAN relaxation (8 atoms, 75 k-points, 3 steps): 6 s on 4 vCPUs (AMD EPYC).", "r²SCAN single point with band energies, 2 runs (8 atoms, 75 k-points): 5 s (bands at 3 k-points) and 7 s (bands at 55 k-points) on 4 vCPUs (AMD EPYC).", "Together these used 2.9 vCPU-minutes."]}}